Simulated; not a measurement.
{"formula": "Cu2HgMnSe4", "space_group": "I-42m", "property": "Bader charges", "method": {"name": "r²SCAN, with Bader's analysis of the density", "program": "our DFT code", "known_error": "In our tests on over 100 crystals, our DFT code's and VASP's mean charges of an element differed by 0.01 e in the median, and by about 0.3 e at most, in perchlorates, where our DFT code's match a calculation with all the electrons."}, "notes": ["A Bader charge is not an oxidation state: in a salt it's usually smaller, and in an alloy it also counts how the atoms share the space.", "Our own script averages the atoms' charges, and gives any maximum of the density on a bond between two like atoms of a non-metal or metalloid to those atoms.", "Electrons between the atoms, as in an electride, count as an atom's unless the density has a maximum there.", "The values leave out spin–orbit coupling.", "The remaining notes are on the crystal's structure and ground state.", "Without a U, r²SCAN can turn an insulating sulfide or selenide with moments into a metal, as r²SCAN did GaV₄S₈ in our tests, though most such metals had no gap in HSE06 either.", "r²SCAN can give a metal moments that are too large, or that the real one lacks, and can choose the wrong order."], "structure": {"cell": {"a": 5.704, "c": 11.361}, "sites": [["Cu", "4d", 0, 0.5, 0.25], ["Hg", "2a", 0, 0, 0], ["Mn", "2b", 0, 0, 0.5], ["Se", "8i", 0.2319, 0.2319, 0.362]], "relaxed_in": "r²SCAN", "starting_structure": "a calculated one from the Alexandria database"}, "values": {"mean_charges_e": {"Cu": 0.51, "Hg": 0.41, "Mn": 1.1, "Se": -0.63}, "mean_basin_volumes_Å3": {"Cu": 14.7, "Hg": 25.9, "Mn": 14.3, "Se": 28.8}}, "ground_state": {"method": "r²SCAN", "program": "our DFT code", "energy_above_hull_meV_per_atom": 40, "magnetic_order": "ferrimagnetic"}, "run_times": {"this_property": ["Our DFT code, r²SCAN single point with Bader charges (8 atoms, 432 k-points, spin-polarised): 44 s on 16 vCPUs (Intel Xeon)."]}}